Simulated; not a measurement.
{"formula": "Mg3SeO6", "space_group": "R-3", "property": "lattice thermal conductivity", "of": {"temperature_K": 300}, "method": {"name": "the phonons' Boltzmann equation with three-phonon, four-phonon and isotope scattering, and wave-like tunnelling between branches, on forces from r²SCAN", "program": "The DFT code, phono3py 4.13 and FourPhonon 1.3, with our own scripts for the force constants", "known_error": "In our test of r²SCAN near 300 K on 44 crystals that are bonded in three dimensions, it lay typically 13% above single crystals' measured values and 50% above polycrystals', and one in ten was off by a factor of 2."}, "notes": ["The conductivity is a mean over directions, for the perfect lattice as it is at 0 K, whether or not that survives to this temperature.", "The force constants were fitted to the forces in 70 randomly displaced supercells, with Born charges found by perturbation theory with r²SCAN.", "The strongest bonds set the cubic forces' share, which says little of a loosely held atom.", "The carriers' medians are weighted by the heat that each mode carries, and that of the free path needn't be the product of the other two. These medians follow whichever modes still carry the heat, so more scattering can raise them.", "Branches are counted from the lowest at each wavevector.", "The phonons' mesh has 375 wavevectors, and a listed mode's share of the heat is that of all its equivalent wavevectors together. The modes nearest Γ also stand for the longer waves that the mesh misses, so their shares, and those of the lowest frequencies, depend on the mesh.", "Tunnelling between branches is in the conductivity, and is left out of the shares of the heat and of the medians.", "The crystal is taken as perfectly ordered, and any mixing of its elements on one kind of site, as in a solid solution, would usually lower the conductivity, and greatly if their masses differ widely.", "An element's sites are numbered in the order in which the structure lists them.", "Wavevectors q are in the reciprocal axes of the conventional cell.", "The remaining notes are on the crystal's structure and ground state.", "The gap in r²SCAN is typically 20 to 30% too narrow, by our tests."], "structure": {"cell": {"a": 8.381, "c": 10.038}, "sites": [["Mg", "18f", 0.0419, 0.2658, 0.2085], ["Se", "3a", 0, 0, 0], ["Se", "3b", 0, 0, 0.5], ["O", "18f", 0.0279, 0.1825, 0.8913], ["O", "18f", 0.0297, 0.1934, 0.4023]], "relaxed_in": "r²SCAN", "starting_structure": "a calculated one from the Alexandria database"}, "values": {"conductivity_W_per_m_K": 12, "conductivity_by_axis_W_per_m_K": {"a": 12, "b": 12, "c": 13}, "isotopically_pure_conductivity_W_per_m_K": 12, "conductivity_in_100_nm_grains_W_per_m_K": 7.7, "frequency_below_which_heat_is_carried_in_100_nm_grains_cm-1": {"50%": 121, "90%": 223}, "percent_of_heat_by_the_lowest_three_branches_in_100_nm_grains": 74, "lattice_thermal_diffusivity_mm2_per_s": 4.2, "isochoric_heat_capacity_MJ_per_m3_K": 2.88, "heat_carriers": {"median_free_path_nm": 50, "median_speed_km_per_s": 4.6, "median_lifetime_ps": 10, "percent_of_heat_capacity_that_carries_half_the_heat": 0.84}, "frequency_below_which_heat_is_carried_cm-1": {"50%": 94, "90%": 185}, "percent_of_heat_by_frequency_cm-1": {"0 to 50": 13, "50 to 100": 39, "100 to 150": 29, "150 to 200": 11, "200 to 250": 3, "250 to 300": 2, "over 300": 4}, "percent_of_heat_by_branch": {"1": 25, "2": 32, "3": 26, "4": 5, "5": 3, "6": 1, "7 to 60": 8}, "modes_that_carry_the_most_heat": [{"branch": 2, "at": "q = (1/5, 0, 0)", "equivalent_wavevectors": 6, "frequency_cm-1": 49, "speed_km_per_s": 5.3, "lifetime_ps": 33, "percent_of_heat": 5.1}, {"branch": 3, "at": "q = (1/5, 0, 0)", "equivalent_wavevectors": 6, "frequency_cm-1": 75, "speed_km_per_s": 7.9, "lifetime_ps": 14, "percent_of_heat": 4.9}, {"branch": 3, "at": "q = (0, 1/5, 1/5)", "equivalent_wavevectors": 6, "frequency_cm-1": 93, "speed_km_per_s": 8.0, "lifetime_ps": 14, "percent_of_heat": 4.0}, {"branch": 1, "at": "q = (0, 0, 1/5)", "equivalent_wavevectors": 2, "frequency_cm-1": 32, "speed_km_per_s": 4.8, "lifetime_ps": 98, "percent_of_heat": 3.0}, {"branch": 2, "at": "q = (0, 0, 1/5)", "equivalent_wavevectors": 2, "frequency_cm-1": 32, "speed_km_per_s": 4.8, "lifetime_ps": 98, "percent_of_heat": 3.0}, {"branch": 3, "at": "q = (1/5, 0, 1/5)", "equivalent_wavevectors": 6, "frequency_cm-1": 90, "speed_km_per_s": 7.8, "lifetime_ps": 10, "percent_of_heat": 2.8}, {"branch": 1, "at": "q = (1/5, 0, 1/5)", "equivalent_wavevectors": 6, "frequency_cm-1": 52, "speed_km_per_s": 4.6, "lifetime_ps": 29, "percent_of_heat": 2.7}, {"branch": 2, "at": "q = (1/5, 0, 1/5)", "equivalent_wavevectors": 6, "frequency_cm-1": 55, "speed_km_per_s": 5.1, "lifetime_ps": 19, "percent_of_heat": 2.3}], "heat_capacity_weighted_anharmonic_linewidth_percent_of_frequency": 1.4, "cubic_forces_at_classical_thermal_displacements_percent_of_harmonic": 11, "four_phonon_percent_of_heat_carrying_phonons_scattering": 4, "tunnelling_percent_of_conductivity": 5}, "ground_state": {"method": "r²SCAN", "program": "dft", "energy_above_hull_meV_per_atom": 14, "magnetic_order": "none"}, "notes_on_the_results": {"notes": ["The conductivity would be 4% higher without four-phonon scattering, and unchanged in the relaxation-time approximation.", "Our own correction for the longest sound waves, which phono3py's mesh samples poorly, gives 14% of the conductivity.", "The grains' walls are taken to scatter every phonon. The conductivity in grains includes 0.60 W/(m K) of tunnelling, which was calculated again with the walls' scattering added to the modes' widths.", "Tunnelling isn't calculated again for the mean values without four-phonon scattering and with one isotope of each element, but is held at 0.63 W/(m K).", "By the fitted force constants, the lowest optical mode at Γ is 189 cm⁻¹, moving the atoms mostly perpendicular to c, with 54% of its kinetic energy on Se (30% on Se1 and 24% on Se2), 25% on O (13% on O2 and 12% on O1) and 21% on Mg; and the lowest mode of the waves that double the cell, at q = (1/2, 0, 1/2), is 121 cm⁻¹, with 40% of its kinetic energy on O (30% on O1 and 10% on O2), 34% on Se (34% on Se1) and 27% on Mg. A mode can be low because its atoms are heavy, so these shares needn't show which atom is held most loosely.", "A separate calculation of its harmonic spectrum, by frozen waves, found no imaginary mode at its own wavevectors."]}, "run_times": {"this_property": ["Drawing of randomly displaced supercells: 2 s on 4 vCPUs (AMD EPYC).", "r²SCAN single point, 66 runs: from 4 s (80 atoms, 4 k-points) to 22 s (100 atoms, 9 k-points) on 16 vCPUs (AMD EPYC), summing to 14 min.", "r²SCAN single point, 8 runs: from 15 s to 17 s (both of those: 60 atoms, 6 k-points) on 4 vCPUs (AMD EPYC), summing to 2.1 min.", "r²SCAN DFPT permittivity and Born charges with their ground state (20 atoms, 54 k-points, further k-points of its own for the field's response): 11 s on 16 vCPUs (AMD EPYC).", "phono3py and FourPhonon, phonon Boltzmann transport with three-phonon scattering and randomly sampled four-phonon processes, after a fit of force constants to given forces (20 atoms, 375 three-phonon q-points): 3.6 min on 16 vCPUs (AMD EPYC).", "Together these used 4.8 vCPU-hours."]}}